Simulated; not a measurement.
{"subject": "Diffusion of one Cu adatom on Cu(111) with Mg in a quarter of its top layer", "series": ["Adatoms on Cu(111) with Mg in a quarter of its top layer, in which the adatom changes", "Cu adatoms on Cu(111), with a solute in a quarter of its top layer, in which the solute changes"], "substrate": "The cell has Cu₆₀Mg₄ and one adatom, in 10.07 × 10.07 Å at 60°, and is 21.7 Å high. It was cut from the fcc crystal (a = 3.561 Å in r²SCAN+rVV10), with close-packed rows along x, and its lowest 32 atoms are held. The added element's arrangement is a chosen model, p(2×2), and wasn't compared with others, such as mixed, clustered or misfitted ones. The clean slab was relaxed in each semilocal method, also from one random shake, which found nothing lower by over 0.02 eV. No other reconstruction was tried, whatever the real face does.", "method": {"r²SCAN+rVV10": "Plane-wave PAW in the DFT code, with a cutoff of 450 eV (the middle of a smooth one), 3 × 3 k-points centred on Γ, Gaussian smearing of 0.15 eV extrapolated to zero, and a dipole correction. Sites and saddles were run without spin, unless a test of each found a lower magnetic state. Each site and saddle is converged to 0.03 eV/Å on DFT's own forces, and each saddle's DFT curvature along its path is negative or nearly zero, unless a doubt says otherwise. Forces had an SCF tolerance of 1e-6 eV an atom, which is looser than the default. Each energy had the default, and the program's search for lower electronic states.", "PBEsol": "Converged in the same way at its own lattice constant (+0.1%), with a cutoff of 420 eV. Its points began at r²SCAN+rVV10's, and it had no search of its own for other sites or paths.", "RPBE": "Converged in the same way at its own lattice constant (+3.2%), with a cutoff of 420 eV. Its points began at r²SCAN+rVV10's, and it had no search of its own for other sites or paths.", "search": "The learned potential PET-MAD-S v1.6.0, corrected to this case's 20 r²SCAN+rVV10 points, proposed the structures. From 10 unlike places it found 2 sites and traced 1 path between sites, and 5 exchanges with one surface atom, of which DFT followed the lowest if it came within about 0.6 eV of the hops. Every energy here is DFT's, but which sites a saddle joins, and the stability of each point in other directions, rest on that corrected potential.", "left_out": "The energies have no zero-point or thermal part, and no spin–orbit coupling. The cell is neutral, and the surface has no defects but those named."}, "known_errors": ["No measurement on a strained, capped, alloyed or partly covered metal was compared. Against 87 measured barriers on flat faces, mostly of metals, r²SCAN+rVV10's median error is 26% (0.08 eV), more often too high than too low, which misses our mark of 20%. Between cases that share an adatom or a substrate and differ by over 0.1 eV, it has the right order in 169 of 186 pairs, with a mean error of 47% of the mean difference. The measurements have errors too, and those of different laboratories sometimes differ severalfold. On the 67 that all three have, the median errors are 25% in r²SCAN+rVV10, 26% in PBEsol and 19% in RPBE.", "Against 26 measured adsorption energies of metal atoms, nearly all on metals, r²SCAN+rVV10's median error is 26% (0.53 eV; always guessing the measured median gives 15%), and it binds too strongly in 21. That misses our mark of 10%.", "A harder search from other starts, begun on another potential, was made for 24 random cases of this sort. It changed none of 31 barriers by over 0.03 eV, and 2 more had a value in only one of the searches. Rearranged structures are only met by chance, and it met one over 0.1 eV below the usual search's lowest in 1 of those cases. In one its lowest site was 1.6 eV (20%) higher.", "In 15 random cases on flat metals, two more layers with a finer k-mesh and more vacuum changed barriers by a mean of 0.01 eV (2% of their mean size) and at most 0.03 eV, and adsorption energies by a mean of 0.04 eV (1% or less of their mean size) and at most 0.14 eV. In 1 case the larger cell gave no barrier. In one more the two cells' lowest sites were unlike structures, 2.8 eV apart.", "In 11 random cases on flat metals, a wider cell changed barriers by a mean of 0.01 eV (3% of their mean size) and at most 0.07 eV, and adsorption energies by a mean of 0.04 eV (1% of their mean size) and at most 0.11 eV. In one more the two cells' lowest sites were unlike structures, 1.1 eV apart."], "meanings": "An adsorption energy is from the clean slab and the free atom, and is negative where the atom binds. A barrier for hopping is the highest saddle on the lowest route that was found from the adatom's lowest site to a copy of it, less that site's energy. A structure counts as rearranged, and not as a site, if an atom of the slab has left its place, or if the adatom lies over 2 Å below where it would touch the slab from above (by covalent radii). In an exchange the adatom takes a surface atom's place, and that atom becomes the adatom. Its barrier also counts from the lowest site.", "energies_eV": {"barrier for hopping, in the easiest direction": {"r²SCAN+rVV10": 0.679, "PBEsol": 0.66, "RPBE": 0.503}, "barrier for exchange with a surface atom": {"r²SCAN+rVV10": 0.918, "PBEsol": 0.908, "RPBE": 0.644}, "adsorption energy": {"r²SCAN+rVV10": -3.414, "PBEsol": -3.377, "RPBE": -2.569}}, "agreement_between_methods": ["The barrier for hopping spans 0.176 eV among these 3 methods, or 29% of their mean size.", "The adsorption energy spans 0.845 eV among these 3 methods, or 27% of their mean size.", "Of the easiest hop and exchange, the easiest hop is lower in r²SCAN+rVV10, PBEsol and RPBE.", "They agree on the sign of each energy that more than one of them gives."], "rates_per_second": {"about": "At 25, 100, 250 and 400 °C, for crossing one copy of that saddle from the site that its barrier counts from, by transition-state theory with no tunnelling or recrossing. Every method takes r²SCAN+rVV10's prefactors, which treat the adatom alone, on a held slab, as a quantum harmonic oscillator. The prefactors haven't been checked against measurements, and an error of 0.1 eV in a barrier changes a rate 49-fold at 25 °C and 5.6-fold at 400 °C.", "hopping, in the easiest direction": {"prefactor": "5.8e12, 5.8e12, 5.7e12, 5.7e12 (from vibrations of 3.0, 3.0 and 5.7 THz at the site, and 1.6 and 5.9 THz across the saddle)", "r²SCAN+rVV10": "1.9e1, 3.9e3, 1.6e6, 4.7e7", "PBEsol": "4.0e1, 7.0e3, 2.5e6, 6.6e7", "RPBE": "1.8e4, 9.3e5, 8.2e7, 9.8e8", "fastest_over_slowest": "9.4e2, 2.4e2, 50, 21"}, "exchange with a surface atom": {"prefactor": "5.8e12, 5.8e12, 5.7e12, 5.7e12 (assumed to be that for hopping in the easiest direction, so these rates may be tenfold off or more)", "r²SCAN+rVV10": "1.8e-3, 2.3e0, 8.2e3, 7.7e5", "PBEsol": "2.6e-3, 3.1e0, 1.0e4, 9.1e5", "RPBE": "7.5e1, 1.2e4, 3.6e6, 8.6e7", "fastest_over_slowest": "4.3e4, 5.0e3, 4.4e2, 1.1e2"}}, "routes_in_r²SCAN+rVV10": {"barrier for hopping, in the easiest direction": "Routes of this height span the whole plane. On the corrected potential one of them has 2 moves, of 2.9 and 2.9 Å, and advances by (-2.5, -4.4) Å.", "barrier for exchange with a surface atom": "On the corrected potential the Cu atom that is pushed out ends 2.9 Å from where the adatom was."}, "sites_and_saddles_in_r²SCAN+rVV10": {"lowest site": {"place": "an fcc hollow (above no atom of the second layer)", "nearest_neighbours_A": "3 Cu at 2.35", "height_over_the_clean_slab's_outermost_atom_A": 1.11, "most_displaced_atom_of_the_slab": "Mg, by 0.09 Å", "adatom's_Bader_charge_e": -0.33, "adatom's_Hirshfeld_moment_muB": 0.0, "change_in_the_work_function_eV": -0.07, "atoms_around_the_adatom_A": "Cu 0.00 0.00 0.00; Cu 1.30 -0.75 -1.81; Cu 0.00 1.51 -1.81; Cu -1.30 -0.75 -1.81; Mg 2.50 1.44 -1.02; Mg 0.00 -2.89 -1.03; Mg -2.50 1.44 -1.03; Cu 1.27 0.73 -3.79; Cu 0.00 -1.46 -3.79; Cu -1.27 0.73 -3.79"}, "saddle of the hop": {"energy_over_the_lowest_site_eV": 0.679, "place": "the site atop an atom", "nearest_neighbours_A": "1 Cu at 2.21", "height_over_the_clean_slab's_outermost_atom_A": 1.35, "most_displaced_atom_of_the_slab": "Cu, by 0.15 Å", "adatom's_Bader_charge_e": -0.36, "adatom's_Hirshfeld_moment_muB": 0.0, "change_in_the_work_function_eV": -0.08, "adatom's_rough_share_of_the_motion_along_the_path": 0.93, "atoms_around_the_adatom_A": "Cu 0.00 0.00 0.00; Cu -0.01 0.01 -2.21; Mg 1.25 -2.17 -1.26; Mg -1.26 2.19 -1.26; Cu 2.50 0.00 -2.01; Cu -1.27 -2.16 -2.02; Cu -2.52 0.01 -2.02; Cu 1.24 2.19 -2.02"}, "saddle of the exchange": {"energy_over_the_lowest_site_eV": 0.918, "nearest_neighbours_A": "1 Cu at 2.30, 2 Cu at 2.33", "height_over_the_clean_slab's_outermost_atom_A": 1.06, "most_displaced_atom_of_the_slab": "Cu, by 1.38 Å, with its neighbours 1 Cu at 2.30, 1 Cu at 2.33, 1 Cu at 2.34, 2 Mg at 2.60 Å", "adatom's_Bader_charge_e": -0.33, "adatom's_Hirshfeld_moment_muB": 0.0, "change_in_the_work_function_eV": 0.14, "adatom's_rough_share_of_the_motion_along_the_path": 0.08, "atoms_around_the_adatom_A": "Cu 0.00 0.00 0.00; Cu -1.92 -1.11 -0.59; Cu 0.03 1.50 -1.79; Cu 1.31 -0.72 -1.79; Mg 2.50 1.44 -0.94; Mg -2.48 1.38 -1.09; Mg -0.04 -2.83 -1.09; Cu -1.29 0.69 -3.71; Cu -0.04 -1.46 -3.71; Cu 1.24 0.72 -3.77"}, "other site 1": {"energy_over_the_lowest_site_eV": 0.013, "place": "an hcp hollow (above an atom of the second layer)", "nearest_neighbours_A": "3 Cu at 2.36", "height_over_the_clean_slab's_outermost_atom_A": 1.13, "most_displaced_atom_of_the_slab": "Mg, by 0.08 Å", "adatom's_Bader_charge_e": -0.32, "adatom's_Hirshfeld_moment_muB": 0.0, "change_in_the_work_function_eV": -0.08, "atoms_around_the_adatom_A": "Cu 0.00 0.00 0.00; Cu 0.00 -1.50 -1.82; Cu -1.30 0.75 -1.82; Cu 1.30 0.75 -1.82; Mg 2.50 -1.45 -1.04; Mg 0.00 2.89 -1.05; Mg -2.50 -1.45 -1.04; Cu 0.00 0.00 -3.85"}}, "clean_surface": {"work_function_eV": {"r²SCAN+rVV10": 3.97, "PBEsol": 3.96, "RPBE": 3.83}}, "free_atom": {"moment_muB": {"r²SCAN+rVV10": 1.0, "PBEsol": 1.0, "RPBE": 1.0}}, "run_times": ["r²SCAN+rVV10 relaxation of a bulk metal in the DFT code (1 atoms): 8 s on 8 vCPUs (AMD EPYC).", "r²SCAN+rVV10 relaxation of a clean slab (64 atoms): 278 s on 16 vCPUs (AMD EPYC).", "search for sites and paths on the learned potential PET-MAD-S v1.6.0 (65 atoms): 267 s on 8 vCPUs (AMD EPYC).", "r²SCAN+rVV10 single points that steer the search in the DFT code, 5 runs (65 atoms): 46 to 205 s each on 16 vCPUs (AMD EPYC).", "search for sites and paths on the learned potential PET-MAD-S v1.6.0, corrected to the DFT points so far, 3 runs (65 atoms): 372 to 603 s each on 8 vCPUs (AMD EPYC).", "r²SCAN+rVV10 points that settle a minimum, and its search for lower states, in the DFT code, 2 runs (65 atoms): 438 to 457 s each on 16 vCPUs (AMD EPYC, Intel Xeon).", "r²SCAN+rVV10 points that settle a saddle, and its search for lower states, in the DFT code, 2 runs (65 atoms): 501 to 543 s each on 16 vCPUs (AMD EPYC).", "r²SCAN+rVV10 single point of a clean slab, with the search for lower states, in the DFT code (64 atoms): 531 s on 16 vCPUs (Intel Xeon).", "r²SCAN+rVV10 states of a free atom in the DFT code (1 atoms): 31 s on 8 vCPUs (AMD EPYC).", "r²SCAN+rVV10 single points for the adatom's vibrations in the DFT code, 2 runs (65 atoms): 219 to 248 s each on 16 vCPUs (AMD EPYC).", "PBEsol relaxation of a bulk metal in the DFT code (1 atoms): 7 s on 8 vCPUs (AMD EPYC).", "PBEsol relaxation of a clean slab, 2 runs (64 atoms): 27 to 180 s each on 16 vCPUs (AMD EPYC, Intel Xeon).", "PBEsol single point of a clean slab, with the search for lower states, in the DFT code (64 atoms): 233 s on 16 vCPUs (AMD EPYC).", "PBEsol states of a free atom in the DFT code (1 atoms): 11 s on 8 vCPUs (AMD EPYC).", "PBEsol points that settle a minimum, and its search for lower states, in the DFT code, 2 runs (65 atoms): 201 to 215 s each on 16 vCPUs (AMD EPYC).", "PBEsol points that settle a saddle, and its search for lower states, in the DFT code, 2 runs (65 atoms): 233 to 302 s each on 16 vCPUs (AMD EPYC).", "RPBE relaxation of a bulk metal in the DFT code (1 atoms): 6 s on 8 vCPUs (AMD EPYC).", "RPBE relaxation of a clean slab, 2 runs (64 atoms): 39 to 276 s each on 16 vCPUs (AMD EPYC).", "RPBE single point of a clean slab, with the search for lower states, in the DFT code (64 atoms): 265 s on 16 vCPUs (AMD EPYC).", "RPBE states of a free atom in the DFT code (1 atoms): 11 s on 8 vCPUs (AMD EPYC).", "RPBE points that settle a minimum, and its search for lower states, in the DFT code, 2 runs (65 atoms): 297 to 313 s each on 16 vCPUs (AMD EPYC).", "RPBE points that settle a saddle, and its search for lower states, in the DFT code, 2 runs (65 atoms): 305 to 322 s each on 16 vCPUs (AMD EPYC)."]}